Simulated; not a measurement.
{"formula": "CuFeRh4S8", "space_group": "F-43m", "property": "relaxed structure and formation energy", "method": {"name": "r²SCAN", "program": "dft", "known_error": "On compounds other than oxides and halides in our tests, it missed measured formation enthalpies by 0.06 eV per atom and volumes by 1.6% on average. Its competing phases and elements may have used any of our builds. Put on one zero, their energies agreed within 0.13 meV per atom in nine of ten, but about one magnetic run in fifty ended in another state."}, "notes": ["A learned potential took the relaxation's first steps, and DFT finished it. No distortion of lower symmetry was looked for, except any that an order of spins or orbitals brings, so the crystal may be unstable against one.", "The hull is built from a list of measured and predicted phases of these elements, in the same method. Most of those were relaxed by a learned potential and then loosely by DFT, which in a few left the potential's cell as it was.", "In our tests the cohesive energies of 22 transition metals missed by 0.4 eV per atom on average, and a compound carries its elements' errors in proportion.", "A label such as S1 counts that element's sites, in the structure's order.", "Our list of phases has no other structure of this formula, so none was compared.", "The relaxed crystal is itself among the listed phases, one from the Materials Project.", "Its gap is called direct or indirect in the zone of the magnetic cell, which is twice as large as the crystal's primitive cell and folds its bands.", "r²SCAN's large moments can open a gap in a chalcogenide or pnictide of Fe, Co or Ni that is really a metal, as FeSe is, though a real gap may also be over twice as wide.", "r²SCAN can choose the wrong magnetic order, or give one to a crystal that really has none."], "structure": {"cell": {"a": 9.854}, "sites": [["Cu", "4a", 0, 0, 0], ["Fe", "4c", 0.25, 0.25, 0.25], ["Rh", "16e", 0.6265, 0.6265, 0.6265], ["S", "16e", 0.3837, 0.3837, 0.3837], ["S", "16e", 0.8648, 0.8648, 0.8648]], "relaxed_in": "r²SCAN", "before_relaxation": {"source": "a calculated one from the Materials Project", "space_group": "F-43m", "cell": {"a": 9.758}, "sites": [["Cu", "4a", 0, 0, 0], ["Fe", "4c", 0.25, 0.25, 0.25], ["Rh", "16e", 0.6237, 0.6237, 0.6237], ["S", "16e", 0.3762, 0.3762, 0.3762], ["S", "16e", 0.866, 0.866, 0.866]]}}, "values": {"formation_energy_eV_per_atom": -0.613, "energy_above_hull_meV_per_atom": 0, "cohesive_energy_eV_per_atom": 4.47, "band_gap_eV": 0.54, "gap_is_direct": true, "least_direct_gap_eV": 0.54, "density_g_per_cm3": 5.47, "volume_Å3_per_atom": 17.08, "magnetic_order": "antiferromagnetic", "kind_of_order_is_decided_in_this_method": true, "net_moment_μB_per_formula_unit": 0.0, "dimensions_of_bonding": 3, "is_polar": false, "nearest_neighbours_Å": {"Fe–S": 2.28, "Cu–S": 2.31, "Rh–S": 2.35}, "neighbours": {"Cu": "4 S at 2.31 Å [CuS₄ tetrahedron]", "Fe": "4 S at 2.28 Å [FeS₄ tetrahedron]", "Rh": "6 S (3 at 2.35 and 3 at 2.40 Å) [RhS₆ octahedron, angles 85 to 95°]", "S1": "1 Fe at 2.28 Å and 3 Rh at 2.40 Å", "S2": "1 Cu at 2.31 Å and 3 Rh at 2.35 Å"}, "shortest_distances_of_other_pairs_Å": {"Rh–Rh": 3.44}, "lowest_mixture_of_other_formulas": [{"formula": "Rh2S3", "space_group": "Pbcn", "share_of_atoms": 0.714, "formation_energy_eV_per_atom": -0.626, "structure_is_from": "the Materials Project"}, {"formula": "CuFeS2", "space_group": "I-42d", "share_of_atoms": 0.286, "formation_energy_eV_per_atom": -0.539, "structure_is_from": "the Materials Project"}], "energy_above_that_mixture_meV_per_atom": -12}, "notes_on_the_results": {"notes": ["Through its 4 S, Cu shares corners with 12 Rh. Through its 4 S, Fe shares corners with 12 Rh. Through its 6 S, Rh shares edges with 6 Rh, and corners with 3 Cu and 3 Fe.", "The formation energy is relative to fcc Cu, ferromagnetic bcc Fe, fcc Rh and orthorhombic S₈."]}, "run_times": {"relaxation_and_ground_state": ["The learned potential PET-OMat, first guess at the structure, which DFT may not use (14 atoms): 13 s on 4 vCPUs (AMD EPYC).", "r²SCAN single point, 6 runs: from 6 s (14 atoms, 4×4×4 k-mesh, light settings) to 35 s (28 atoms, 32 k-points, spin-polarised, light settings) on 4 vCPUs (AMD EPYC), summing to 2.0 min.", "r²SCAN single point (28 atoms, 108 k-points, spin-polarised): 21 s on 16 vCPUs (AMD EPYC).", "r²SCAN relaxation, 2 runs (spin-polarised): 11 s (14 atoms, 5×5×5 k-mesh, 5 steps) and 16 s (28 atoms, 49 k-points, 4 steps) on 16 vCPUs (AMD EPYC).", "r²SCAN single point with band energies, 2 runs (28 atoms, 108 k-points, spin-polarised): 38 s (bands at 28 k-points) and 45 s (bands at 37 k-points) on 16 vCPUs (AMD EPYC).", "Together these used 44 vCPU-minutes."]}}